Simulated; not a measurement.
{"formula": "AgTaCl6", "space_group": "R-3", "property": "Bader charges", "method": {"name": "r²SCAN+rVV10, with Bader's analysis of the density", "program": "our DFT code", "known_error": "In our tests on over 100 crystals, our DFT code's and VASP's mean charges of an element differed by 0.01 e in the median, and by about 0.3 e at most, in perchlorates, where our DFT code's match a calculation with all the electrons."}, "notes": ["A Bader charge is not an oxidation state: in a salt it's usually smaller, and in an alloy it also counts how the atoms share the space.", "Our own script averages the atoms' charges, and gives any maximum of the density on a bond between two like atoms of a non-metal or metalloid to those atoms.", "The values leave out spin–orbit coupling.", "The remaining notes are on the crystal's structure and ground state.", "r²SCAN+rVV10 puts Cu's and Ag's filled d levels too high, so such a compound's gap is typically 1 to 2 eV too narrow, and can close."], "values": {"mean_charges_e": {"Ag": 0.69, "Ta": 2.59, "Cl": -0.55}, "mean_basin_volumes_Å3": {"Ag": 18.8, "Ta": 10.8, "Cl": 27.1}}, "structure": {"cell": {"a": 6.216, "c": 17.222}, "sites": [["Ag", "3a", 0, 0, 0], ["Ta", "3b", 0, 0, 0.5], ["Cl", "18f", 0.0199, 0.3202, 0.4214]], "relaxed_in": "r²SCAN+rVV10", "starting_structure": "a calculated one from the Alexandria database"}, "ground_state": {"method": "r²SCAN+rVV10", "program": "our DFT code", "energy_above_hull_meV_per_atom": 0, "magnetic_order": "none"}, "run_times": {"this_property": ["Our DFT code, r²SCAN+rVV10 single point with Bader charges (8 atoms, 6×6×6 k-mesh): 28 s on 4 vCPUs (Intel Xeon)."]}}